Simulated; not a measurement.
{"formula": "Ti3Sb2", "space_group": "Pnma", "property": "relaxed structure and formation energy", "method": {"name": "r²SCAN", "program": "dft", "known_error": "On compounds other than oxides and halides in our tests, it missed measured formation enthalpies by 0.06 eV per atom and volumes by 1.6% on average. Its competing phases and elements may have used any of our builds. Put on one zero, their energies agreed within 0.13 meV per atom in nine of ten, but about one magnetic run in fifty ended in another state."}, "notes": ["A learned potential took the relaxation's first steps, and DFT finished it. No distortion of lower symmetry was looked for, except any that an order of spins or orbitals brings, so the crystal may be unstable against one.", "The values with spin–orbit coupling rest on a further run, with no atom moved and the spins started along c. All the others leave it out.", "The hull is built from a list of measured and predicted phases of these elements, in the same method. Most of those were relaxed by a learned potential and then loosely by DFT, which in a few left the potential's cell as it was.", "In our tests the cohesive energies of 22 transition metals missed by 0.4 eV per atom on average, and a compound carries its elements' errors in proportion.", "The states at the Fermi level are averaged over about 0.1 eV.", "A label such as Ti1 counts that element's sites, in the structure's order.", "The formation energy is relative to ω-Ti (lower in r²SCAN than its usual form) and rhombohedral Sb.", "Our list of phases has no other structure of this formula, so none was compared.", "r²SCAN can give a metal moments that are too large, or that the real one lacks, and can choose the wrong order."], "structure": {"cell": {"a": 10.712, "b": 3.841, "c": 9.757}, "sites": [["Ti", "4c", 0.0414, 0.25, 0.1189], ["Ti", "4c", 0.2116, 0.25, 0.7856], ["Ti", "4c", 0.3632, 0.25, 0.0876], ["Sb", "4c", 0.3045, 0.25, 0.4948], ["Sb", "4c", 0.4669, 0.25, 0.8258]], "relaxed_in": "r²SCAN", "before_relaxation": {"source": "a guess, made by putting other elements into a known structure and scaling its cell", "space_group": "Pnma", "cell": {"a": 10.568, "b": 3.687, "c": 10.12}, "sites": [["Ti", "4c", 0.0437, 0.25, 0.1255], ["Ti", "4c", 0.2128, 0.25, 0.7962], ["Ti", "4c", 0.3727, 0.25, 0.0693], ["Sb", "4c", 0.3061, 0.25, 0.5013], ["Sb", "4c", 0.4682, 0.25, 0.8236]]}}, "values": {"formation_energy_eV_per_atom": -0.536, "energy_above_hull_meV_per_atom": 28, "cohesive_energy_eV_per_atom": 4.37, "band_gap_eV": 0.0, "states_at_fermi_level_per_eV_per_atom": 0.53, "unenhanced_sommerfeld_coefficient_mJ_per_K2_per_mol_of_atoms": 1.24, "density_g_per_cm3": 6.4, "volume_Å3_per_atom": 20.07, "magnetic_order": "antiferromagnetic", "kind_of_order_is_decided_in_this_method": true, "net_moment_μB_per_formula_unit": 0.0, "formation_energy_with_spin_orbit_eV_per_atom": -0.536, "band_gap_with_spin_orbit_eV": 0.0, "states_at_fermi_level_with_spin_orbit_per_eV_per_atom": 0.53, "dimensions_of_bonding": 3, "is_polar": false, "nearest_neighbours_Å": {"Ti–Sb": 2.76}, "neighbours": {"Ti1": "5 Sb (1 at 2.77, 2 at 2.79 and 2 at 2.81 Å) and 6 Ti at 3.14 to 3.46 Å", "Ti2": "5 Sb at 2.76 to 3.01 Å and 5 Ti (2 at 2.84, 1 at 3.36 and 2 at 3.45 Å)", "Ti3": "5 Sb (4 at 2.78 and 1 at 2.79 Å) and 5 Ti (2 at 2.84 and 3 at 3.36 to 3.46 Å)", "Sb1": "8 Ti at 2.77 to 3.01 Å", "Sb2": "7 Ti at 2.76 to 2.84 Å"}, "shortest_distances_of_other_pairs_Å": {"Sb–Sb": 3.67}, "lowest_mixture_of_other_formulas": [{"formula": "Ti10Sb7", "space_group": "P-31m", "share_of_atoms": 0.68, "formation_energy_eV_per_atom": -0.566, "structure_is_by_analogy": true}, {"formula": "Ti5Sb3", "space_group": "Pnma", "share_of_atoms": 0.32, "formation_energy_eV_per_atom": -0.562, "structure_is_from": "the Materials Project"}], "energy_above_that_mixture_meV_per_atom": 28}, "run_times": {"relaxation_and_ground_state": ["The learned potential PET-MAD, first guess at the structure, which DFT may not use (20 atoms): 11 s on 4 vCPUs (AMD EPYC).", "r²SCAN single point, 2 runs (20 atoms): 32 s (84 k-points, light settings) and 40 s (24 k-points, spin-polarised) on 4 vCPUs (Intel Xeon).", "r²SCAN single point, 50 runs (spin-polarised): from 13 s to 89 s (both of those: 20 atoms, 84 k-points, light settings) on 16 vCPUs, summing to 35 min.", "r²SCAN relaxation, 2 runs (20 atoms, 96 k-points, spin-polarised, 6 steps): 67 to 85 s each on 16 vCPUs (Intel Xeon).", "r²SCAN single point, 5 runs (20 atoms, 84 k-points, spin-polarised, light settings): 45 s to 2.2 min each on 16 vCPUs, summing to 7.0 min.", "r²SCAN single point with band energies (20 atoms, 240 k-points, bands at 132 k-points, spin-polarised): 2.6 min on 16 vCPUs (Intel Xeon).", "r²SCAN single point with density of states (20 atoms, 48 k-points, 384-point k-mesh for the density of states, spin-polarised): 64 s on 16 vCPUs (Intel Xeon).", "r²SCAN+SOC single point with density of states (20 atoms, 48 k-points, 384-point k-mesh for the density of states): 2.7 min on 16 vCPUs (AMD EPYC).", "Together these used 14 vCPU-hours."]}}